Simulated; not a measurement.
{"molecule": "SiCl2(SMe)", "what": "The cross section and rate for the ionisation of dichloro(methanethiolato)silicon by electrons, with its polarisability, in the gas", "formula": "CH3Cl2SSi", "ligands": {"SMe": "methanethiolato"}, "about": "Each species is calculated as one molecule in vacuum, in its lowest form found. Molecules are chosen to fill series, and some have never been made.", "series": ["The ions of MCl2(SMe), in the gas", "The ions of Si(SMe)X2, in the gas", "The ions of SiCl2X, in the gas"], "method": {"structure": "The lowest form found of the neutral, a doublet, from starts that the learned potential OrbMol-v2 proposed. It was relaxed in ωB97X-D3(BJ), in PySCF.", "cross_section": "The binary-encounter-Bethe (BEB) model of Kim and Rudd (Phys. Rev. A 50, 3954), a formula with no fitted constant, on the binding and kinetic energies of Hartree–Fock orbitals from PySCF 2.15.1. Those are in def2-TZVP. The level with the largest share (90%) of the orbital that ωB97X-D3(BJ)'s ion lacks is moved to ωB97M-V's vertical ionisation energy, as is any that lies above that, and the others keep Hartree–Fock's energies, which are often too deep. The rates depend strongly on those levels, so they're rougher than the peak. It's the total over all the ions that a collision gives, but leaves out excitation followed by autoionisation. Orbitals of like energies are listed together. Atoms beyond Ne have that basis uncontracted, and SBKJC core potentials, after Huo and Kim (Chem. Phys. Lett. 319, 576). Ionisation from those cores is left out.", "on_G₀W₀'s_levels": "The same sum, on ωB97X-D3(BJ)'s orbitals in that basis, with their binding energies from PySCF's G₀W₀ (density-fitted, by analytic continuation), and with no level moved. Each estimates a band of the photoelectron spectrum, without spin–orbit coupling, though beyond about 20 eV a real band often breaks up into satellites. Levels that DFT puts deeper than 40 eV only keep DFT's energies, and are marked so. A level's make-up is Löwdin's, in the free atoms' orbitals. Each spin has levels of its own, which only roughly stand for the ion's multiplets.", "dipole_and_polarisability": "ωB97M-V without its VV10 term, in PySCF, with all electrons in x2c-TZVPPall and diffuse functions. The polarisability is the electronic part alone, from the dipole in small static fields."}, "checks_against_measurements": ["On 13 measured peak cross sections of main-group molecules (etchants, CO2 and halides of Si, Ga, Ge and Sn), BEB on Hartree–Fock's levels is off by a mean of 1.54 Å² (20.6%), and it misses the limits that were set beforehand (20% in values, 50% in their differences, and 85% of those with the right sign). Its mean signed error is -9.8%, and its largest is 3.71 Å². Its differences between related molecules are 38% off, and 10 of the 11 that are clearly not zero have the right sign. On those 13, BEB on G₀W₀'s levels is off by 22.7%, and misses the limits too. On 7 more (alcohols, oxides of nitrogen and C2H2), which are too few to judge, the two are off by 12.5% and 20.6%, or 16.1% and 19.5% with a rough value for SiMe4.", "The rates, and the cross sections away from the peak, aren't checked.", "On 240 measured photoelectron bands up to 20 eV, of 50 small closed-shell molecules with no metal (matched in order), G₀W₀ is off by a mean of 0.24 eV (1.6%) and at most 1.0 eV, which passes the limit of 3% that was set beforehand. On 58 measured first bands of closed shells, many with heavy atoms, G₀W₀ is off by a mean of 0.15 eV (1.3%) and at most 0.5 eV, which passes the limit of 3% that was set beforehand. Radicals' aren't checked.", "On 16 measured polarisabilities (of hydrides, halides, three metallocenes and OsO4), ωB97M-V is off by a mean of 0.31 Å³ (3.6%), which passes the limit of 6% that was set beforehand, as do its trends. It had no case like this one, so this counts as unchecked."], "vertical_ionisation_energy_eV": {"ωB97M-V": 8.18, "PBE0-D3(BJ)": 8.31, "r²SCAN-D4": 8.27, "B2GP-PLYP-D3(BJ)": 8.24, "CCSD(T)": 8.25}, "Hartree–Fock_orbitals_[binding_eV,kinetic_eV,electrons]": [[9.3, 19.6, 1, "moved to the ionisation energy"], [10.3, 20.0, 1], [10.7, 20.5, 1], [12.1, 21.8, 1], [12.6, 24.5, 2], [12.7, 23.0, 2], [13.2, 23.8, 2], [13.5, 23.3, 1], [13.7, 20.9, 1], [14.3, 19.8, 1], [14.5, 23.3, 2], [15.2, 22.0, 1], [15.5, 22.1, 1], [16.7, 24.4, 4], [18.0, 18.2, 1], [18.9, 16.5, 1], [24.0, 23.3, 2], [28.7, 22.6, 2], [29.8, 14.8, 2], [30.6, 13.0, 2], [306.8, 436.0, 2]], "BEB_cross_section_Å²": {"10 eV": 0.262, "12 eV": 0.755, "15 eV": 2.36, "20 eV": 6.0, "30 eV": 10.9, "50 eV": 14.7, "70 eV": 15.3, "100 eV": 14.5, "200 eV": 11.1, "500 eV": 6.31, "1000 eV": 3.77}, "its_peak": {"eV": 68, "Å²": 15.3}, "BEB_rate_coefficient_for_Maxwellian_electrons_m³_per_s": {"kT = 2 eV": {"value": 4.8e-16, "with_the_methods'_highest_and_lowest_ionisation_energies": [4.5e-16, 4.8e-16]}, "kT = 3 eV": {"value": 3.5e-15, "with_the_methods'_highest_and_lowest_ionisation_energies": [3.4e-15, 3.5e-15]}, "kT = 5 eV": {"value": 2.2e-14, "with_the_methods'_highest_and_lowest_ionisation_energies": [2.2e-14, 2.2e-14]}, "kT = 10 eV": {"value": 1.1e-13, "with_the_methods'_highest_and_lowest_ionisation_energies": [1.1e-13, 1.1e-13]}}, "on_G₀W₀'s_levels": {"G₀W₀_levels_[binding_eV,kinetic_eV,electrons,make-up]": [[8.6, 19.6, 1, "30% Si 3p, 25% S 3p"], [9.9, 20.6, 1, "80% S 3p"], [10.2, 21.0, 1, "72% S 3p"], [11.6, 22.4, 1, "47% S 3p, 34% Cl 3p"], [12.0, 24.0, 4, "83% Cl 3p"], [12.3, 24.2, 1, "92% Cl 3p"], [12.7, 23.4, 2, "56% Cl 3p, 20% S 3p"], [13.0, 20.5, 1, "80% Cl 3p"], [13.3, 19.8, 1, "71% Cl 3p"], [13.7, 24.1, 2, "44% Cl 3p"], [14.4, 22.1, 2, "59% Cl 3p"], [15.6, 24.4, 4, "50% C 2p, 28% H 1s"], [16.8, 17.9, 1, "38% Cl 3p, 21% Si 3s"], [17.2, 16.9, 1, "35% Cl 3p, 26% Si 3s"], [21.2, 24.8, 2, "29% S 3s, 22% C 2s"], [24.7, 22.1, 2, "34% S 3s, 30% C 2s"], [25.3, 15.0, 2, "85% Cl 3s"], [26.0, 12.9, 2, "74% Cl 3s"], [280.8, 435.5, 2, "99% C 1s", "DFT's"]], "BEB_cross_section_Å²": {"10 eV": 0.189, "12 eV": 0.796, "15 eV": 2.95, "20 eV": 7.12, "30 eV": 12.6, "50 eV": 16.5, "70 eV": 17.0, "100 eV": 16.0, "200 eV": 12.1, "500 eV": 6.84, "1000 eV": 4.08}, "its_peak": {"eV": 65, "Å²": 17.0}, "BEB_rate_coefficient_for_Maxwellian_electrons_m³_per_s": {"kT = 2 eV": 5.2e-16, "kT = 3 eV": 4e-15, "kT = 5 eV": 2.6e-14, "kT = 10 eV": 1.3e-13}, "agreement": "Its first level, at 8.59 eV, is 5% above ωB97M-V's vertical ionisation energy. Its peak is 11% above that on Hartree–Fock's levels, and its rate at kT = 3 eV is 16% above theirs."}, "in_ωB97M-V": {"dipole_moment_D": 2.28, "mean_polarisability_Å³": 13.7}, "atoms_in_ωB97X-D3(BJ)_Å": "Si 0.000 0.000 0.000; Cl -0.921 -1.840 0.077; Cl -1.290 1.434 0.679; C 1.435 -0.940 -2.450; S 0.478 0.533 -1.981; H 1.745 -0.788 -3.483; H 0.817 -1.834 -2.385; H 2.321 -1.046 -1.825", "run_times": ["ωB97X-D3(BJ) relaxations of a neutral species, with its vibrations, and its single points in four functionals and with spin–orbit coupling, and its ions at that structure, its Hartree–Fock orbitals and its dipole in small fields, in PySCF (8 atoms): 897 s on 4 vCPUs (AMD EPYC).", "ωB97X-D3(BJ) single points of a neutral and its cation, with the neutral's Hartree–Fock orbitals and G0W0 levels, in PySCF (8 atoms): 119 s on 4 vCPUs (AMD EPYC)."]}